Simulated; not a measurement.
{"formula": "Sn2SiSe4", "space_group": "P2_1/m", "property": "orbital make-up of the electronic states", "method": {"name": "r²SCAN+rVV10, with Löwdin's projections of the states", "program": "our DFT code", "known_error": "In our tests on 61 crystals, our DFT code and VASP agreed within 0.05 eV on a centre and 1 point on a share nine times in ten, but another choice of orbitals often changes a share by 10 to 60% of itself, and typically moves a centre by 0.1 eV, or by 0.3 for an early metal's d and 0.7 for a metal's p."}, "notes": ["Our DFT code projects the states on free atoms' orbitals, made orthogonal by Löwdin's method, and our own script averages over energy, so counts and shares are approximate.", "A shell's centre is the mean energy of the middle 80% of its filled states, over all its element's atoms, and its marks are the means around their 10% and 90% points. Its count includes its share of the bonds, so a formally empty shell has one too.", "Energies are from the valence-band top, and states are counted down to −17 eV. A shell may have gaps between its marks, so its centre is a mean and needn't be a level. Weight in a distant band can pull a mark far out, and the centre too.", "The shares of the highest filled and the lowest empty state are means over any states that are degenerate with them. Those within 0.3 eV can differ, since a flatter band nearby can outweigh that state.", "The rest of the states lies in shells that aren't named, such as most elements' outer s, or in no orbital, as between the atoms.", "These states are calculated without spin–orbit coupling, which would split Se 4p and Sn 5p."], "caution": "The crystal's structure or ground state is in some doubt; see the notes after the results.", "structure": {"cell": {"a": 6.848, "b": 6.784, "c": 8.562, "beta": 107.53}, "sites": [["Sn", "2e", 0.2137, 0.25, 0.4345], ["Sn", "2e", 0.2822, 0.25, 0.9388], ["Si", "2e", 0.6984, 0.25, 0.2866], ["Se", "2e", 0.8733, 0.25, 0.5577], ["Se", "2e", 0.9237, 0.25, 0.139], ["Se", "4f", 0.4752, 0.5049, 0.2152]], "relaxed_in": "r²SCAN+rVV10", "starting_structure": "a calculated one from the Alexandria database"}, "values": {"filled_shells": {"Sn 5s": {"electrons_per_atom": 1.9, "centre_eV": -5.53, "lower_mark_eV": -8.0, "upper_mark_eV": -0.8}, "Sn 5p": {"electrons_per_atom": 1.7, "centre_eV": null, "lower_mark_eV": null, "upper_mark_eV": -1.0}, "Si 3p": {"electrons_per_atom": 2.3, "centre_eV": null, "lower_mark_eV": null, "upper_mark_eV": -2.6}, "Se 4p": {"electrons_per_atom": 4.5, "centre_eV": -2.52, "lower_mark_eV": -6.0, "upper_mark_eV": -0.7}}, "shares_within_0.3_eV_of_the_valence_band_top_percent": {"Se 4p": 75, "Sn 5s": 15, "Sn 5p": 7, "Si 3p": 1, "the rest": 3}, "shares_within_0.3_eV_of_the_conduction_band_bottom_percent": {"Sn 5p": 52, "Se 4p": 19, "Si 3p": 5, "Sn 5s": 4, "the rest": 20}, "shares_of_the_highest_filled_state_percent": {"Se 4p": 65, "Sn 5s": 25, "Sn 5p": 8, "the rest": 2}, "shares_of_the_lowest_empty_state_percent": {"Sn 5p": 56, "Se 4p": 16, "Si 3p": 5, "Sn 5s": 3, "the rest": 21}}, "ground_state": {"method": "r²SCAN+rVV10", "program": "our DFT code", "energy_above_hull_meV_per_atom": 43, "magnetic_order": "none"}, "notes_on_the_results": {"notes": ["Part of Sn 5p lies far down, among the s bands, which pull its lower mark down to −11.3 eV, and can pull its centre too, which comes out at −3.30 eV, so neither is given as a value.", "Part of Si 3p lies far down, among the s bands, which pull its lower mark down to −13.1 eV, and can pull its centre too, which comes out at −6.41 eV, so neither is given as a value.", "The remaining notes are on the crystal's structure and ground state.", "Another structure of this formula, one built by analogy with a form of Pb₂SiSe₄, in space group P2_1/c, lies 39 meV per atom below the crystal.", "At its size, the gap in r²SCAN+rVV10 is typically 20 to 40% too narrow, by our tests, and can be under half the real one."]}, "run_times": {"this_property": ["Our DFT code, r²SCAN+rVV10 single point with density of states (14 atoms, 48 k-points, 504-point k-mesh for the density of states): 47 s on 16 vCPUs (AMD EPYC)."]}}